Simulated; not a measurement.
{"formula": "Cs2ZnAt4", "space_group": "P2_1/m", "property": "point defect", "of": {"defect": "At vacancy", "site": ["At", "4f", 0.4526, 0.5102, 0.7096]}, "method": {"name": "r²SCAN+rVV10 supercell at one k-point, searched from several starting structures in PBEsol, corrected for its size, and set against HSE06's band edges", "program": "VASP 6.6.1, with our DFT code for the band edges and the permittivity, and pydefect 0.10.1 for the correction", "known_error": "Seven anion vacancies' levels were 0.6 eV from measured ones on average; formation energies were 0.5 eV off for Schottky and Frenkel pairs, nearly all in halides, and a like calculation of neutral oxygen vacancies was 0.8 eV off."}, "notes": ["The remaining notes are on the crystal's structure and ground state.", "Nearly all the compounds of At from which the hull is built are copies of like elements' compounds, so a missing competing phase is likelier than usual.", "Spin–orbit coupling, left out unless a result names it, is strong in At. In our r²SCAN tests it raised four astatides' formation energies by 0.2 eV per At atom, lowered KAtF₄'s by as much, and narrowed the astatides' gaps by up to 0.9 eV.", "The gap in r²SCAN+rVV10 is typically 20 to 30% too narrow, by our tests.", "With spin–orbit coupling a gap in r²SCAN+rVV10 is usually too narrow, so it needn't be nearer the real one than the gap without."], "caution": "Some of these results are doubtful; see the notes after them.", "structure": {"cell": {"a": 7.797, "b": 8.321, "c": 11.068, "beta": 110.07}, "sites": [["Cs", "2e", 0.1775, 0.25, 0.4], ["Cs", "2e", 0.3034, 0.25, 0.9668], ["Zn", "2e", 0.6705, 0.25, 0.7737], ["At", "2e", 0.8431, 0.25, 0.036], ["At", "2e", 0.9074, 0.25, 0.6446], ["At", "4f", 0.4526, 0.5102, 0.7096]], "relaxed_in": "r²SCAN+rVV10", "starting_structure": "a guess, made by putting other elements into another crystal's structure, with its cell estimated from like compounds, by learned potentials and a fit to DFT's volumes"}, "values": {"host_band_gap_eV": 3.06, "stable_charges": [1, 0, -1], "transition_levels": [{"charges": "+1/0", "above_valence_band_eV": 2.16, "below_conduction_band_eV": 0.9}, {"charges": "0/-1", "above_valence_band_eV": 2.17, "below_conduction_band_eV": 0.89}], "formation_energy_with_fermi_level_at_valence_band_top_eV": {"+1": -0.6, "0": 1.56, "-1": 3.72}, "formation_energy_with_fermi_level_in_mid_gap_eV": 0.93, "growth_for_these_energies": {"favours_the_defect": "most", "chemical_potentials_from_elements_at_0_K_eV": {"At": -0.81}, "in_equilibrium_with": ["elemental Zn", "solid CsAt (structure by analogy)"]}, "opposite_growth": {"chemical_potentials_from_elements_at_0_K_eV": {"At": -0.02}, "in_equilibrium_with": ["solid Cs₂Zn₃At₈ (structure by analogy)", "solid CsAt₃ (structure by analogy)"], "adds_to_formation_energy_eV": 0.79}, "unpaired_electrons": {"+1": 0, "0": 1, "-1": 0}, "capture_of_a_carrier": {"charge_before": 0, "captures": "hole", "zero_phonon_line_eV": 2.16, "relaxation_energy_eV": 1.37, "mean_phonon_energy_meV": 11, "huang_rhys_factor": 122.4, "classical_barrier_to_nonradiative_capture_eV": 0.12, "emission_peak_if_radiative_eV": 0.79, "emission_width_at_300_K_eV": 0.63}}, "ground_state": {"method": "r²SCAN+rVV10", "program": "our DFT code", "energy_above_hull_meV_per_atom": 0, "magnetic_order": "none"}, "notes_on_the_results": {"notes": ["Charges from +1 to −1 were calculated, in a supercell of 56 atoms whose images lie 13.9 Å apart. There, at one mean-value k-point, away from Γ, VASP relaxed eight defect structures with PBEsol, and then, with r²SCAN+rVV10, the best at each charge that the defect held. A relaxation stops, often at its first step in the second functional, once it is predicted to gain under 4 meV more in the first or 8 meV in the second, and that gain is counted. One that runs out of steps may have up to 50 meV left. The size correction (after Kumagai and Oba) uses a static permittivity taken as 5.8 to 8.8 by axis. In our DFT code's perturbation theory with r²SCAN a polar vibration is too near zero in frequency to fix the permittivity, and that vibration is taken as real and very soft. Of three sites it is on the one that is lowest at a charge of +1, by 0.11 and 0.14 eV in PBEsol. Its other charges were started only there, and on another site its levels may differ.", "Aligned by the mean electrostatic potential, HSE06's valence-band top lies 0.30 eV below r²SCAN+rVV10's, and its conduction-band bottom 0.16 eV above r²SCAN+rVV10's, whose gap is 2.60 eV with the supercell's settings. These values leave out spin–orbit coupling, which narrows the ground state's gap by 0.69 eV. Unless it is said below, a deep level stays put while those edges move, so its depth changes by that edge's shift.", "At a charge of +1, its nearest Zn (at first 2.69 Å away) moves about 0.7 Å outwards. At a charge of 0, with one unpaired electron and 46% of the atoms' spin on one Zn, its nearest Zn (at first 2.69 Å away) moves about 0.45 Å inwards. At a charge of −1, one Zn atom nearby moves 1.3 Å towards the site, and then has 3 At at 3.32 to 3.54 Å and 4 Cs at 3.88 to 4.04 Å.", "At a charge of 0 the defect can capture a hole from the valence-band top, which frees 2.16 eV. The atoms then move, by 16.3 amu^½ Å in mass-weighted distance, and give 1.37 eV to phonons, so the emission peaks at 0.79 eV. Of that relaxation, 0.17 eV is the correction for the cell's size, mostly for the ions' polarisation beyond it. The motion and its forces are only those within the cell. By the forces that set off that motion, the phonons' mean energy is 11 meV, and so the Huang–Rhys factor is 122. That makes the band 0.29 eV wide at half its height in the cold, and 0.63 eV at 300 K. The two states' parabolas cross 0.12 eV up, which is the classical barrier to capture without light. Any error in HSE06's gap passes into these energies. Stiff modes rule the phonons' mean energy, so the Huang–Rhys factor is a lower bound. In our tests in GaN, this method's emission peaks were 0.15 to 0.9 eV too low.", "With the Fermi level less than 0.60 eV above the valence-band top its energy is below zero, so it would form until it had pushed the Fermi level back.", "The charge 0 is stable by only 0.01 eV, which is within this method's error, so it may not be stable at all. Only the nearest neighbours are listed, so longer bonds may be left out. HSE06 often makes so wide a gap too narrow, by a few tenths of an eV or, in the widest, by over 2 eV, so levels may lie further from one edge or both than is given, and one just inside the true gap may be missed. The edges' error also passes into the formation energies of charged states, and of those with a shallow or localised carrier."]}, "run_times": {"this_property": ["Our DFT code, r²SCAN single point (14 atoms, 18 k-points): 39 s on 4 vCPUs (Intel Xeon).", "Our DFT code, r²SCAN single point (14 atoms, 60 k-points): 10 s on 16 vCPUs (AMD EPYC).", "Our DFT code, r²SCAN single point with band energies (14 atoms, 18 k-points, bands at 68 k-points): 64 s on 16 vCPUs (Intel Xeon).", "Our DFT code, r²SCAN single point with band energies, 2 runs (14 atoms): 55 s (18 k-points, bands at 5 k-points) and 60 s (30 k-points, bands at 4 k-points) on 4 vCPUs (Intel Xeon).", "Our DFT code, HSE06 single point (14 atoms, 18 k-points): 3.7 min on 32 vCPUs (Intel Xeon).", "Our DFT code, r²SCAN DFPT Γ-point phonons, permittivity and Born charges with their ground state (14 atoms, 24 k-points, 288-point k-mesh for the field's response in a reduced basis): 46 min on 16 vCPUs (Intel Xeon).", "pydefect, finite-size charge corrections, 9 runs: 2 to 4 s each on 4 vCPUs (Intel Xeon), summing to 21 s.", "Its runs, timed or not, include those on the perfect crystal, and any on an element, but not those behind its hull of competing phases."]}}